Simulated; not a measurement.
{"formula": "Pd2Te3", "space_group": "Cmcm", "property": "band gap", "method": {"name": "HSE06, without phonons or spin–orbit coupling, but for the values that name the coupling", "program": "dft", "known_error": "In our tests on nine compounds of Pd, Pt or Ir without moments, none an oxide, fluoride or chloride, HSE06 missed the measured gap by 0.3 eV on average, either way."}, "notes": ["HSE06's band edges were sought on its k-mesh, at points where the ground state's bands lie at or near their edges, and where its own levels pointed to a narrower gap. So a place that symmetry doesn't fix is usually taken from those bands, and is only rough.", "The change that spin–orbit coupling makes to the gap is from HSE06 made self-consistent with it.", "Coordinates of k are in the reciprocal axes of the conventional cell."], "caution": "The crystal's structure or ground state is in some doubt; see the notes after the results.", "values": {"band_gap_eV": 0.51, "gap_type": "indirect", "valence_top_at": "near k = (0, 0, 0.45)", "conduction_bottom_at": "zone-boundary point k = (0, 1, 0)", "least_direct_gap_eV": 0.99, "least_direct_gap_at": "zone-boundary point k = (0, 1, 0)", "band_gap_with_spin_orbit_eV": 0.47, "least_direct_gap_with_spin_orbit_eV": 0.97}, "structure": {"cell": {"a": 6.662, "b": 14.111, "c": 5.953}, "sites": [["Pd", "8d", 0.25, 0.25, 0], ["Te", "4c", 0, 0.1466, 0.25], ["Te", "8g", 0.207, 0.4009, 0.25]], "relaxed_in": "r²SCAN+rVV10", "starting_structure": "a calculated one from the Open Quantum Materials Database"}, "ground_state": {"method": "r²SCAN+rVV10", "program": "dft", "energy_above_hull_meV_per_atom": 89, "band_gap_eV": 0.34, "band_gap_with_spin_orbit_eV": 0.32, "magnetic_order": "none"}, "notes_on_the_results": {"notes": ["The remaining notes are on the crystal's structure and ground state.", "Another structure of this formula, one from OQMD in space group P-3m1, lies 77 meV per atom below the crystal."]}, "run_times": {"this_property": ["HSE06 single point with band energies, 2 runs (10 atoms): 19 s (3×3×3 k-mesh, bands at 2 k-points) and 50 s (48 k-points, bands at 9 k-points) on 16 vCPUs (Intel Xeon).", "HSE06 single point (10 atoms, 48 k-points): 36 s on 16 vCPUs (Intel Xeon).", "HSE06+SOC single point with band energies (10 atoms, 3×3×3 k-mesh, bands at 2 k-points): 2.1 min on 32 vCPUs (Intel Xeon).", "Together these used 94 vCPU-minutes."]}}